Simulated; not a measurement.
{"formula": "Na4FeU3N8", "space_group": "C2/m", "property": "magnetic ground state among collinear orders", "method": {"name": "r²SCAN", "program": "dft", "known_error": "On insulators without a U in our tests, it told rightly whether a magnet has a net moment or is an antiferromagnet in 124 of 135, missed measured ordered moments by 0.4 μB on average, and gave an order to 9 of 22 that really have none. Its competing phases and elements may have used any of our builds. Put on one zero, their energies agreed within 0.13 meV per atom in nine of ten, but about one magnetic run in fifty ended in another state."}, "notes": ["The moments are spins alone, and a site's is that within a sphere whose radius is about 0.4 of its atom's shortest bond.", "A label such as N3 counts that element's sites, in the structure's order.", "The values with spin–orbit coupling rest on a further run, with no atom moved and the spins started along c. All the others leave it out.", "One of its competing phases is an azide, and r²SCAN makes azides too stable beside N₂. So an azide can seem stable though the real one would release energy by giving off N₂.", "In our tests against measurement, r²SCAN bound U₂N₃ too strongly, by 0.12 to 0.15 eV per atom, though it had UN's formation energy right.", "The ground state's band edges weren't searched for again with spin–orbit coupling, so its gap with that may be too wide. The ground state's two gaps alone don't show whether spin–orbit coupling has inverted the bands."], "caution": "Some of these results are doubtful; see the notes after them.", "structure": {"cell": {"a": 11.515, "b": 7.027, "c": 6.918, "beta": 126.36}, "sites": [["Na", "2a", 0, 0, 0], ["Na", "2b", 0, 0.5, 0], ["Na", "4e", 0.25, 0.25, 0], ["Fe", "2c", 0, 0, 0.5], ["U", "2d", 0, 0.5, 0.5], ["U", "4f", 0.25, 0.25, 0.5], ["N", "4i", 0.2234, 0, 0.67], ["N", "4i", 0.2728, 0, 0.3075], ["N", "8j", 0.0288, 0.275, 0.3068]], "relaxed_in": "r²SCAN", "starting_structure": "a calculated one from the Alexandria database"}, "values": {"magnetic_order": "antiferromagnetic", "kind_of_order_is_decided_in_this_method": true, "net_moment_μB_per_formula_unit": 0.0, "site_moments_μB": {"Fe": [3.29, -3.29], "N3": [0.04, -0.04], "N1": [0.05, -0.05]}, "with_spin_orbit": {"sizes_of_spin_moments_μB": {"Fe": 3.3}}, "without_it_on_the_same_k_points": {"sizes_of_spin_moments_μB": {"Fe": 3.29}}, "list_of_orders_from_another_structure_or_filling": [{"order": "the ground state's order (spins opposed in all of the Fe–Fe pairs at 6.74 Å and all at 6.79 Å)", "energy_meV_per_magnetic_atom": -9.0}, {"order": "spins opposed in all of the Fe–Fe pairs at 6.74 Å and none at 6.79 Å", "energy_meV_per_magnetic_atom": -8.9}, {"order": "spins opposed in half of the Fe–Fe pairs at 6.74 Å and half at 6.79 Å", "energy_meV_per_magnetic_atom": -7.6}, {"order": "spins opposed in none of the Fe–Fe pairs at 6.74 Å and all at 6.79 Å", "energy_meV_per_magnetic_atom": -0.2}, {"order": "parallel spins", "energy_meV_per_magnetic_atom": 0}]}, "ground_state": {"method": "r²SCAN", "program": "dft", "energy_above_hull_meV_per_atom": 47}, "notes_on_the_results": {"notes": ["By their coarse meshes of k-points, the list's energies can be several meV off.", "The runs in the list of orders had another structure, spin state or filling of the orbitals than the ground state, so their energies don't measure the coupling of its spins.", "The crystal's relaxation began in space group R-3m with 16 atoms in the primitive cell, and didn't keep that symmetry.", "Spins are opposed in all of the Fe–Fe pairs at 6.74 Å and in all at 6.79 Å. The spins form alternating (100) layers, 4.6 Å apart. With its spins parallel, the net moment is 4.00 μB per formula unit, which counts the spin outside the spheres too.", "This is the lowest state found from 13 collinear starts. The list's distances and energies, per Fe, are from rougher runs with fewer k-points, on one structure close to the final one. With the two compared states relaxed and with the full k-points, this state lies 9.0 meV per Fe below parallel spins.", "The starting structure's symmetry leaves electrons in a partly filled degenerate level, so strains that split it were tried too, and led to this state.", "Parallel spins gain 161 meV per Fe on leaving the crystal's symmetry, under which the electrons share a degenerate level's orbitals equally. That comes from filling some of those orbitals rather than others, together with the distortion, and mostly from the filling if the atoms hardly move. The comparison of the orders allows for it.", "Calculated moments can open a gap as narrow as this crystal's in one that is really a metal, as r²SCAN's do in TaSe₂, though a real gap may also be wider."]}}